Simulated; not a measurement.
{"formula": "Ca10O(PO4)6", "space_group": "P-6", "property": "Bader charges", "method": {"name": "r²SCAN, with Bader's analysis of the density", "program": "our DFT code", "known_error": "In our tests on over 100 crystals, our DFT code's and VASP's mean charges of an element differed by 0.01 e in the median, and by about 0.3 e at most, in perchlorates, where our DFT code's match a calculation with all the electrons."}, "notes": ["Sites are numbered by element in the order of the structure's list, and are given only where an element's atoms differ by 0.05 e or more.", "A Bader charge is not an oxidation state: in a salt it's usually smaller, and in an alloy it also counts how the atoms share the space.", "Our own script averages the atoms' charges, and gives any maximum of the density on a bond between two like atoms of a non-metal or metalloid to those atoms.", "The remaining notes are on the crystal's structure and ground state.", "The gap in r²SCAN is typically 20 to 30% too narrow, by our tests."], "values": {"mean_charges_e": {"Ca": 1.65, "P": 3.87, "O": -1.59}, "charges_of_unlike_sites_e": {"O1": -1.48, "O2": -1.59, "O3": -1.59, "O4": -1.59, "O5": -1.59, "O6": -1.59, "O7": -1.59}, "mean_basin_volumes_Å3": {"Ca": 12.2, "P": 2.8, "O": 15.5}}, "structure": {"cell": {"a": 9.463, "c": 6.844}, "sites": [["Ca", "2g", 0, 0, 0.2443], ["Ca", "2h", "1/3", "2/3", 0.247], ["Ca", "3j", 0.4413, 0.103, 0], ["Ca", "3k", 0.3953, 0.3407, 0.5], ["P", "3j", 0.0794, 0.7143, 0], ["P", "3k", 0.0226, 0.3029, 0.5], ["O", "1e", "2/3", "1/3", 0], ["O", "3j", 0.0099, 0.83, 0], ["O", "3j", 0.1918, 0.4595, 0], ["O", "3k", 0.0906, 0.8836, 0.5], ["O", "3k", 0.1459, 0.4875, 0.5], ["O", "6l", 0.0242, 0.6049, 0.1831], ["O", "6l", 0.3405, 0.0911, 0.3213]], "relaxed_in": "r²SCAN", "starting_structure": "a calculated one from the Materials Project"}, "ground_state": {"method": "r²SCAN", "program": "our DFT code", "energy_above_hull_meV_per_atom": 3, "magnetic_order": "none"}, "run_times": {"this_property": ["Our DFT code, r²SCAN single point with Bader charges (41 atoms, 96 k-points): 33 s on 16 vCPUs (AMD EPYC)."]}}